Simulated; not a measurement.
{"formula": "TiFeAl", "space_group": "Pnma", "property": "Bader charges", "method": {"name": "r²SCAN, with Bader's analysis of the density", "program": "our DFT code", "known_error": "In our tests on over 100 crystals, our DFT code's and VASP's mean charges of an element differed by 0.01 e in the median, and by about 0.3 e at most, in perchlorates, where our DFT code's match a calculation with all the electrons."}, "notes": ["A Bader charge is not an oxidation state: in a salt it's usually smaller, and in an alloy it also counts how the atoms share the space.", "Our own script averages the atoms' charges, and gives any maximum of the density on a bond between two like atoms of a non-metal or metalloid to those atoms.", "Electrons between the atoms, as in an electride, count as an atom's unless the density has a maximum there.", "The remaining notes are on the crystal's structure and ground state.", "r²SCAN puts the magnetic metals Cr, Fe and Co too low in energy beside many of their compounds, so one that has been made can seem unstable, most of all where that element is among its competing phases.", "r²SCAN can give a metal moments that are too large, or that the real one lacks, and can choose the wrong order."], "caution": "The crystal's structure or ground state is in some doubt; see the notes after the results.", "structure": {"cell": {"a": 5.37, "b": 4.176, "c": 7.575}, "sites": [["Ti", "4c", 0.0271, 0.25, 0.2223], ["Fe", "4c", 0.1828, 0.25, 0.9078], ["Al", "4c", 0.181, 0.25, 0.5734]], "relaxed_in": "r²SCAN", "starting_structure": "a calculated one from the Open Quantum Materials Database"}, "values": {"mean_charges_e": {"Ti": 1.07, "Fe": -1.74, "Al": 0.68}, "mean_basin_volumes_Å3": {"Ti": 11.0, "Fe": 19.9, "Al": 11.6}}, "ground_state": {"method": "r²SCAN", "program": "our DFT code", "energy_above_hull_meV_per_atom": 71, "magnetic_order": "ferrimagnetic"}, "notes_on_the_results": {"notes": ["The remaining notes are on the crystal's structure and ground state.", "Another structure of this formula, one from the Materials Project in space group Amm2, lies 46 meV per atom below the crystal."]}, "run_times": {"this_property": ["Our DFT code, r²SCAN single point with Bader charges (12 atoms, 560 k-points, spin-polarised): 53 s on 16 vCPUs (Intel Xeon)."]}}